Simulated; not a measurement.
{"formula": "Hg3CdSe4", "space_group": "Pmn2_1", "property": "surface energy and work function", "of": {"face": "(0 1 0)", "termination": "Hg2Se2, with HgCdSe2 at 1.25 Å beneath it as cut"}, "method": {"name": "r²SCAN+rVV10 on a slab", "program": "dft", "known_error": "In our r²SCAN tests, work functions were 0.2 eV too low on average and up to 0.7 (37 faces of 16 crystals), and five elements' mean surface energies within 21% of measurement; compounds' are untested."}, "notes": ["The surface stress is rough: in our test on one face of a metal, it went from 0.8 to 1.9 N/m with the mesh and the thickness.", "The cut breaks 6.5 Hg–Se (2.66 Å) bonds per nm², for the two new faces together.", "The slab is bare and stoichiometric. A learned potential (PET-OMat) chose its cut and starting positions, from which r²SCAN+rVV10 relaxed it. A reconstruction may have been missed, and no other thickness was tried.", "The values leave out spin–orbit coupling."], "caution": "Some of these results are doubtful; see the notes after them.", "structure": {"cell": {"a": 8.668, "b": 7.508, "c": 7.099}, "sites": [["Hg", "2a", 0, 0.1659, 0], ["Hg", "4b", 0.2498, 0.333, 0.4986], ["Cd", "2a", 0, 0.8332, 0.5004], ["Se", "2a", 0, 0.1648, 0.6243], ["Se", "2a", 0, 0.8325, 0.1273], ["Se", "4b", 0.249, 0.6671, 0.6234]], "relaxed_in": "r²SCAN+rVV10", "starting_structure": "a calculated one from the Alexandria database", "slab": {"atoms": 32, "thickness_A": 15.0, "surface_cell": {"a": 7.1, "b": 8.67, "gamma": 90.0}}}, "values": {"surface_energy_J_per_m2": 0.27, "work_function_eV": null, "tensile_surface_stress_averaged_over_directions_N_per_m": 0.4, "outer_atoms_move_out_from_slab_middle_A": {"Se": 0.26, "Hg": -0.68}}, "ground_state": {"method": "r²SCAN+rVV10", "program": "dft", "energy_above_hull_meV_per_atom": 25, "magnetic_order": "none"}, "notes_on_the_results": {"notes": ["The crystal has next to no gap, but the slab has one of 0.58 eV, and its Fermi level is taken at the middle of that. So its levels are unreliable, and aren't given as values.", "The atoms of so soft a crystal can stay where the learned potential left them, with forces under the limit, so the outer atoms' moves are unsure.", "Another cut of this face gives 0.33 J/m².", "The remaining notes are on the crystal's structure and ground state.", "The ground state's bands, in r²SCAN+rVV10, touch or overlap only slightly, and that functional can close a real gap."]}, "run_times": {"this_property": ["The learned potential PET-OMat, first guess at the structure, which DFT may not use (16 atoms): 16 s on 4 vCPUs (AMD EPYC).", "The learned potential PET-OMat, screening and relaxations of candidate slabs, 3 runs (at most 112 atoms): from 46 s (1 face) to 4.7 min (13 faces) on 16 vCPUs (AMD EPYC), summing to 6.6 min.", "r²SCAN+rVV10 relaxation in a fixed cell, 2 runs (32 atoms, 24 k-points, cell with vacuum): 8 s (6 steps) and 8 s (7 steps) on one H100 GPU.", "r²SCAN+rVV10 relaxation in a fixed cell, 2 runs (32 atoms, 30 k-points, cell with vacuum): 91 s (5 steps) and 3.1 min (7 steps) on 16 vCPUs (AMD EPYC).", "r²SCAN+rVV10 single point, 6 runs: from 2.4 min (16 atoms, 504 k-points) to 5.5 min (16 atoms, 480 k-points) on 4 vCPUs, summing to 21 min.", "r²SCAN+rVV10 single point (32 atoms, 64 k-points, cell with vacuum): 2.0 min on 16 vCPUs (AMD EPYC).", "r²SCAN+rVV10 single point with band energies (32 atoms, 40 k-points, bands at 14 k-points, cell with vacuum): 98 s on 16 vCPUs (AMD EPYC).", "r²SCAN+rVV10 single point with band energies, 4 runs (32 atoms, cell with vacuum): from 84 s (56 k-points, bands at 16 k-points) to 2.7 min (64 k-points, bands at 20 k-points) on 16 vCPUs (AMD EPYC), summing to 8.1 min.", "r²SCAN+rVV10 relaxation in a fixed cell (32 atoms, 30 k-points, cell with vacuum, 5 steps): 78 s on 16 vCPUs (AMD EPYC).", "r²SCAN+rVV10 single point (32 atoms, 56 k-points, cell with vacuum): 63 s on 16 vCPUs (AMD EPYC).", "Together these used 8.2 vCPU-hours and 16 s of an H100.", "These runs were for 5 cuts of its faces together."]}}